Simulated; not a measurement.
{"formula": "Ba3MgIr2O9", "space_group": "P-3m1", "property": "lattice thermal conductivity", "of": {"temperature_K": 600}, "method": {"name": "the phonons' Boltzmann equation with three-phonon, four-phonon and isotope scattering but none by electrons or spins, and wave-like tunnelling between branches, on forces from r²SCAN", "program": "The DFT code, phono3py 4.13 and FourPhonon 1.3, with our own scripts for the force constants", "known_error": "In our test on six metals, against the lattice's part in published calculations that have the electrons' scattering, three came within 15% and three were about 2 to 4 times too high, and four carbides and nitrides that we checked for their high values were 4 to 9 times too high."}, "notes": ["The crystal is taken as perfectly ordered, and any mixing of its elements on one kind of site, as in a solid solution, would usually lower the conductivity, and greatly if their masses differ widely.", "The conductivity is a mean over directions, for the perfect lattice as it is at 0 K, whether or not that survives to this temperature.", "The force constants were fitted to the forces in 44 randomly displaced supercells, without the long-range forces of Born charges, which need a gap.", "The forces are those of the antiferromagnetic state that was calculated, at 0 K. Heat that the spins carry is left out, and so is their scattering of phonons. That scattering would lower the lattice's part, above all where the spins are disordered.", "In r²SCAN the crystal has no gap, or one of under 0.1 eV. Heat that electrons carry, which is most of a good metal's, is left out, and so is their scattering of phonons. In our test, InAs, InSb and black phosphorus, whose calculated gaps are under 0.1 eV, came within 13% of their measured conductivities. Cu, TiC and θ-TaN came within 15% of the lattice's part in published calculations that have that scattering, but W was 4 times as high. Al was about 2 to 3.5 times as high as published even without it. TiN, HfN, TaC and NbC, which were checked for their high values, were 4 to 9 times as high as published lattice parts.", "The strongest bonds set the cubic forces' share, which says little of a loosely held atom.", "The carriers' medians are weighted by the heat that each mode carries, and that of the free path needn't be the product of the other two. These medians follow whichever modes still carry the heat, so more scattering can raise them.", "Branches are counted from the lowest at each wavevector.", "The phonons' mesh has 567 wavevectors, and a listed mode's share of the heat is that of all its equivalent wavevectors together. The modes nearest Γ also stand for the longer waves that the mesh misses, so their shares, and those of the lowest frequencies, depend on the mesh.", "Tunnelling between branches is in the conductivity, and is left out of the shares of the heat and of the medians.", "An element's sites are numbered in the order in which the structure lists them.", "The heat capacity and the diffusivity too are the vibrations' alone.", "The supercells' electrons are smeared by 0.2 eV, which weakens any anomaly that comes from the Fermi surface.", "Wavevectors q are in the reciprocal axes of the conventional cell.", "The values leave out spin–orbit coupling.", "The remaining notes are on the crystal's structure and ground state.", "Without a U, r²SCAN can turn an insulating oxide or halide with moments into a metal.", "The magnetic orders were compared without spin–orbit coupling, which is strong on Ir, and can change which is lowest.", "r²SCAN can give a metal moments that are too large, or that the real one lacks, and can choose the wrong order."], "caution": "Some of these results are doubtful; see the notes after them.", "values": {"conductivity_W_per_m_K": 3.1, "conductivity_by_axis_W_per_m_K": {"a": 3.2, "b": 3.2, "c": 2.8}, "isotopically_pure_conductivity_W_per_m_K": 3.1, "conductivity_in_100_nm_grains_W_per_m_K": 2.5, "conductivity_by_axis_within_one_100_nm_grain_W_per_m_K": {"a": 2.6, "b": 2.6, "c": 2.2}, "frequency_below_which_heat_is_carried_in_100_nm_grains_cm-1": {"50%": 74, "90%": 187}, "percent_of_heat_by_the_lowest_three_branches_in_100_nm_grains": 72, "lattice_thermal_diffusivity_mm2_per_s": 1.0, "isochoric_heat_capacity_MJ_per_m3_K": 2.98, "heat_carriers": {"median_free_path_nm": 22, "median_speed_km_per_s": 2.9, "median_lifetime_ps": 6.6, "percent_of_heat_capacity_that_carries_half_the_heat": 0.72}, "frequency_below_which_heat_is_carried_cm-1": {"50%": 66, "90%": 158}, "percent_of_heat_by_frequency_cm-1": {"0 to 25": 8, "25 to 50": 26, "50 to 75": 24, "75 to 100": 22, "100 to 125": 7, "125 to 150": 3, "150 to 175": 1, "175 to 200": 2, "200 to 225": 2, "225 to 250": 1, "over 250": 5}, "percent_of_heat_by_branch": {"1": 22, "2": 26, "3": 30, "4": 3, "5": 3, "6": 1, "7 to 45": 15}, "modes_that_carry_the_most_heat": [{"branch": 3, "at": "q = (1/9, 0, 0)", "equivalent_wavevectors": 6, "frequency_cm-1": 42, "speed_km_per_s": 5.4, "lifetime_ps": 17, "percent_of_heat": 7.3}, {"branch": 2, "at": "q = (1/9, 0, 0)", "equivalent_wavevectors": 6, "frequency_cm-1": 24, "speed_km_per_s": 3.2, "lifetime_ps": 23, "percent_of_heat": 3.5}, {"branch": 3, "at": "q = (1/9, 0, 1/7)", "equivalent_wavevectors": 6, "frequency_cm-1": 56, "speed_km_per_s": 5.2, "lifetime_ps": 9.4, "percent_of_heat": 3.2}, {"branch": 3, "at": "q = (1/9, 1/9, 1/7)", "equivalent_wavevectors": 12, "frequency_cm-1": 77, "speed_km_per_s": 4.5, "lifetime_ps": 7.0, "percent_of_heat": 3.0}, {"branch": 3, "at": "q = (0, 1/9, 1/7)", "equivalent_wavevectors": 6, "frequency_cm-1": 54, "speed_km_per_s": 5.0, "lifetime_ps": 9.3, "percent_of_heat": 3.0}, {"branch": 3, "at": "q = (0, 0, 1/7)", "equivalent_wavevectors": 2, "frequency_cm-1": 39, "speed_km_per_s": 5.5, "lifetime_ps": 18, "percent_of_heat": 2.7}, {"branch": 1, "at": "q = (1/9, 0, 0)", "equivalent_wavevectors": 6, "frequency_cm-1": 23, "speed_km_per_s": 3.0, "lifetime_ps": 16, "percent_of_heat": 2.2}, {"branch": 3, "at": "q = (1/9, 1/9, 0)", "equivalent_wavevectors": 6, "frequency_cm-1": 70, "speed_km_per_s": 4.8, "lifetime_ps": 7.8, "percent_of_heat": 2.0}], "heat_capacity_weighted_anharmonic_linewidth_percent_of_frequency": 5.1, "cubic_forces_at_classical_thermal_displacements_percent_of_harmonic": 23, "four_phonon_percent_of_heat_carrying_phonons_scattering": 9, "tunnelling_percent_of_conductivity": 11}, "structure": {"cell": {"a": 5.705, "c": 6.996}, "sites": [["Ba", "1a", 0, 0, 0], ["Ba", "2d", "1/3", "2/3", 0.3388], ["Mg", "1b", 0, 0, 0.5], ["Ir", "2d", "1/3", "2/3", 0.833], ["O", "3e", 0.5, 0, 0], ["O", "6i", 0.1726, 0.8274, 0.6748]], "relaxed_in": "r²SCAN", "starting_structure": "a calculated one from the Alexandria database"}, "ground_state": {"method": "r²SCAN", "program": "dft", "energy_above_hull_meV_per_atom": 9, "magnetic_order": "antiferromagnetic"}, "notes_on_the_results": {"notes": ["The conductivity would be 10% higher without four-phonon scattering, and unchanged in the relaxation-time approximation.", "Our own correction for the longest sound waves, which phono3py's mesh samples poorly, gives 12% of the conductivity.", "The grains' walls are taken to scatter every phonon. The conductivity in grains includes 0.34 W/(m K) of tunnelling, which was calculated again with the walls' scattering added to the modes' widths. The values by axis within one grain include tunnelling.", "Tunnelling isn't calculated again for the mean values without four-phonon scattering and with one isotope of each element, but is held at 0.34 W/(m K).", "By the fitted force constants, the lowest optical mode at Γ is 111 cm⁻¹, moving the atoms mostly along c, with 94% of its kinetic energy on Ba (79% on Ba1 and 14% on Ba2); and the lowest mode of the waves that double the cell, at A, is 62 cm⁻¹, moving the atoms mostly perpendicular to c, with 43% of its kinetic energy on Ir, 43% on Ba (30% on Ba1 and 13% on Ba2) and 14% on O. A mode can be low because its atoms are heavy, so these shares needn't show which atom is held most loosely.", "At 600 K its phonons are strongly damped. Heat then also shifts their frequencies, which is left out, and can change the value by a third or more.", "A separate calculation of its harmonic spectrum, by frozen waves, found no imaginary mode at its own wavevectors.", "The remaining notes are on the crystal's structure and ground state.", "The Ir ions lie on a symmetry axis and, by a rough count from the net moment, may have their d level partly filled, and no run started from a Jahn–Teller distortion that alternates from ion to ion. So r²SCAN could have missed a gap that needs such a distortion, or an order of the orbitals or charges.", "Spin–orbit coupling takes the ground state's density of states at the Fermi level from 0.17 to 0.23 per eV per atom.", "By the formula's charges, its Ir has four 5d electrons, and in an octahedron spin–orbit coupling usually leaves such an ion with no moment (J = 0). So the real crystal may well have no moments on Ir, and no order of them. In our tests K₂OsBr₆ and Ba₂YIrO₆ kept their moments even with the coupling, though both are really non-magnetic (Warzanowski et al., doi:10.1103/PhysRevB.108.125120, 2023; and Hammerath et al., arXiv:1707.06027, 2017)."]}, "run_times": {"this_property": ["Drawing of randomly displaced supercells: 3 s on 4 vCPUs (AMD EPYC).", "r²SCAN single point, 48 runs (spin-polarised): from 54 s (90 atoms, 18 k-points) to 8.8 min (150 atoms, 20 k-points) on 16 vCPUs, summing to 2.6 h.", "phono3py and FourPhonon, phonon Boltzmann transport with three-phonon scattering and randomly sampled four-phonon processes, after a fit of force constants to given forces (15 atoms, 567 three-phonon q-points): 5.8 min on 16 vCPUs (AMD EPYC).", "Together these used 43 vCPU-hours."]}}